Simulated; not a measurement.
{"formula": "HgTl", "space_group": "Pm-3m", "property": "Bader charges", "method": {"name": "r²SCAN, with Bader's analysis of the density", "program": "our DFT code", "known_error": "In our tests on over 100 crystals, our DFT code's and VASP's mean charges of an element differed by 0.01 e in the median, and by about 0.3 e at most, in perchlorates, where our DFT code's match a calculation with all the electrons."}, "notes": ["A Bader charge is not an oxidation state: in a salt it's usually smaller, and in an alloy it also counts how the atoms share the space.", "Our own script averages the atoms' charges, and gives any maximum of the density on a bond between two like atoms of a non-metal or metalloid to those atoms.", "Electrons between the atoms, as in an electride, count as an atom's unless the density has a maximum there.", "The values leave out spin–orbit coupling."], "caution": "The crystal's structure or ground state is in some doubt; see the notes after the results.", "structure": {"cell": {"a": 3.833}, "sites": [["Hg", "1a", 0, 0, 0], ["Tl", "1b", 0.5, 0.5, 0.5]], "relaxed_in": "r²SCAN", "starting_structure": "a calculated one from the Materials Project"}, "values": {"mean_charges_e": {"Hg": -0.24, "Tl": 0.24}, "mean_basin_volumes_Å3": {"Hg": 28.8, "Tl": 27.6}}, "ground_state": {"method": "r²SCAN", "program": "our DFT code", "energy_above_hull_meV_per_atom": 8, "magnetic_order": "none"}, "notes_on_the_results": {"notes": ["The remaining notes are on the crystal's structure and ground state.", "Learned potentials relaxed some other structures of this formula and put them higher, and DFT didn't calculate them, so one may still be lower."]}, "run_times": {"this_property": ["Our DFT code, r²SCAN single point with Bader charges (2 atoms, 3,456 k-points): 5 s on 4 vCPUs (AMD EPYC)."]}}